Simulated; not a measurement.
{"formula": "Y3AlO6", "space_group": "Cmc2_1", "property": "second-order optical susceptibility", "method": {"name": "r²SCAN perturbation theory to third order, for the electrons at low frequency with the ions held", "program": "The DFT code, with our own scripts for the figures over directions", "known_error": "In our tests on 17 crystals with gaps over 1.5 eV in r²SCAN, a main entry was typically 15% from the one measured with infrared light and at worst 3 times it, in NaNO₂, and small entries were far rougher."}, "notes": ["The response has local fields but no excitons, and keeps r²SCAN's own gap, which is about 5.1 eV on its k-mesh, though a mesh can miss the band edges.", "d is half of χ⁽²⁾, in Voigt's notation with x, y and z along a, b and c. Symmetry, and Kleinman's at low frequency, gives the entries that aren't listed, and all change sign in the inverted crystal.", "A powder's d is Kurtz and Perry's root mean square over orientations, which ignores phase matching. The largest d is a size, without its sign.", "Miller's ratio is the powder's d over the cube of the mean linear susceptibility.", "The remaining notes are on the crystal's structure and ground state.", "The gap in r²SCAN is typically 20 to 30% too narrow, by our tests."], "caution": "The crystal's structure or ground state is in some doubt; see the notes after the results.", "values": {"powder_d_pm_per_V": 0.63, "largest_d_with_pump_and_harmonic_polarised_alike_pm_per_V": 1.13, "light_polarised_for_that_d": "along c", "d_pm_per_V": {"d33": -1.13, "d31": 0.73, "d32": 0.4}, "refractive_indices_for_light_polarised": {"along a": 1.924, "along b": 1.907, "along c": 1.928}, "miller_ratio_pm_per_V": 0.033}, "structure": {"cell": {"a": 8.818, "b": 11.051, "c": 5.355}, "sites": [["Y", "4a", 0, 0.1032, 0], ["Y", "8b", 0.1927, 0.3941, 0.0447], ["Al", "4a", 0, 0.3056, 0.5813], ["O", "4a", 0, 0.2864, 0.2539], ["O", "4a", 0, 0.4548, 0.7065], ["O", "8b", 0.153, 0.238, 0.7453], ["O", "8b", 0.1605, 0.0157, 0.2738]], "relaxed_in": "r²SCAN", "starting_structure": "a calculated one from the Materials Project"}, "ground_state": {"method": "r²SCAN", "program": "dft", "energy_above_hull_meV_per_atom": 15, "magnetic_order": "none"}, "notes_on_the_results": {"notes": ["The remaining notes are on the crystal's structure and ground state.", "Learned potentials relaxed some other structures of this formula and put them higher, and DFT didn't calculate them, so one may still be lower."]}, "run_times": {"this_property": ["r²SCAN DFPT Raman tensors and χ⁽²⁾ with their ground state (20 atoms, 3×3×3 k-mesh, 36-point k-mesh for the density and further k-points of its own for the field's response): 67 s on 16 vCPUs (AMD EPYC)."]}}